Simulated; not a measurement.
{"formula": "NaTl3Np2S6", "space_group": "C2/m", "property": "refractive index and optical absorption", "method": {"name": "r²SCAN+rVV10 by independent particles, moved to HSE06's gap, without excitons, local fields, phonons or spin–orbit coupling", "program": "dft", "known_error": "We have no test on magnets, and in our tests on 54 other crystals with direct gaps over 1.2 eV, it missed the refractive index measured below the gap by 3% on average."}, "notes": ["Spin–orbit coupling, which is left out, splits a partly filled f shell, and may change the gap and this spectrum markedly.", "The onsets share the error of HSE06's gap. We have no test on such magnets, and in our tests on four magnetic dioxides of actinides HSE06 missed the measured gap by 0.3 eV on average.", "The remaining notes are on the crystal's structure and ground state.", "A partly filled 5f shell has several states in r²SCAN, and a calculation can end in one that is up to 0.1 eV per atom above the lowest, with another gap and another ranking of the magnetic orders.", "The ground state's moments on neptunium are the spins alone, without the orbital moments that spin–orbit coupling brings. The real moments on neptunium, and their order, may be quite different, or they may vanish.", "r²SCAN puts the filled 5f levels of neptunium too high and the empty ones too low, so the real gap may be much wider than r²SCAN's.", "With spin–orbit coupling a gap in r²SCAN+rVV10 is usually too narrow, so it needn't be nearer the real one than the gap without.", "r²SCAN+rVV10 can choose the wrong magnetic order, or give one to a crystal that really has none."], "caution": "Some of these results are doubtful; see the notes after them.", "structure": {"cell": {"a": 18.795, "b": 4.055, "c": 8.713, "beta": 109.53}, "sites": [["Na", "2a", 0, 0, 0], ["Tl", "2c", 0, 0, 0.5], ["Tl", "4i", 0.3466, 0, 0.1727], ["Np", "4i", 0.3344, 0, 0.6798], ["S", "4i", 0.169, 0, 0.1145], ["S", "4i", 0.179, 0, 0.5454], ["S", "4i", 0.4772, 0, 0.7569]], "relaxed_in": "r²SCAN+rVV10", "starting_structure": "a calculated one from the Alexandria database"}, "values": {"refractive_index_at_long_wavelengths": 2.66, "electronic_permittivity": 7.07, "refractive_index_at_589_nm": 2.99, "refractive_index_at_589_nm_by_polarisation": {"at 39° from b": 2.89, "at 41° from c": 2.9, "at 7° from a": 3.17}, "birefringence_at_long_wavelengths": 0.208, "birefringence_at_589_nm": 0.278, "abbe_number": null, "onset_of_direct_absorption_at_1_per_μm_eV": 1.9, "onset_above_band_gap_eV": 0.4, "onset_of_direct_absorption_at_10_per_μm_eV": 2.73, "direct_absorption_at_589_nm_per_μm": 3.4, "efficiency_of_an_ideal_solar_cell_0.5_μm_thick_by_direct_absorption_percent": 20.9}, "ground_state": {"method": "r²SCAN+rVV10", "program": "dft", "energy_above_hull_meV_per_atom": 41, "magnetic_order": "antiferromagnetic"}, "notes_on_the_results": {"notes": ["Every transition is moved up by 0.81 eV, which makes the least direct gap 1.55 eV, as in HSE06. The band gap in HSE06 is 1.50 eV, and without phonons nothing is absorbed between the two.", "The transition across r²SCAN+rVV10's least direct gap is forbidden or nearly so: its Kane energy 2|p|²/m is under 0.01 eV. The first transition at that point whose mean Kane energy is 1 eV or more lies 2.61 eV higher.", "Direct absorption that is under 1 per μm, but can still matter in a thick piece, begins at the least direct gap of 1.55 eV.", "The polarisations' onsets lie close together: their spread, from where one reaches 1 per μm to where all do, is 0.07 eV.", "Up to 9 eV, the mean ε₂, smoothed by 0.1 eV, has a peak of 11 at 5.7 eV.", "Light of 589 nm lies above the direct gap, so the index there is the real part of a complex one, which we haven't tested and which can change fast with the wavelength. The mean index rises by 0.1244 from 656 to 486 nm, for an Abbe number of 16.0, which doesn't count, since the crystal absorbs at or near those wavelengths.", "Sunlight (AM1.5G) offers 29.0 mA/cm² above the band gap of 1.50 eV, of which a film 500 nm thick on a mirror, with no reflection at its front, absorbs 19.0 by direct transitions. With only the radiative loss of a perfect absorber with that gap, a film's efficiency would be 20.9%. That is as uncertain as the absorption near the edge.", "The shift exceeds the gap that it corrects, so the strength of the absorption near the edge is uncertain. Where that absorption is strong, the index is uncertain too, even at long wavelengths. In a magnet one shift for all transitions is crude, and those within an ion's own shell, which colour many such crystals, are missing. With Tl and Np, spin–orbit coupling could lower the edge by anything from almost nothing to about 1.2 eV, and no value from this spectrum is corrected for that. If p, d or f levels of Tl and Np form a band edge, spin–orbit coupling mixes them, which can brighten a weak or forbidden transition, though not one that parity forbids. r²SCAN+rVV10 misplaces the f levels of Np, so the transitions from or to them are unreliable."]}, "run_times": {"this_property": ["HSE06 single point with band energies, 2 runs (24 atoms, 18 k-points, bands at 6 k-points, spin-polarised): 16 to 23 min each on 32 vCPUs (Intel Xeon).", "PBEsol+U single point, 2 runs (24 atoms, 6 k-points, spin-polarised): 24 s to 4.5 min each on 4 vCPUs (Intel Xeon).", "PBEsol+U search for the lowest filling of the orbitals (24 atoms, 6 k-points, spin-polarised, light settings): 7.1 min on 4 vCPUs (Intel Xeon).", "r²SCAN+rVV10 single point with independent-particle optics (24 atoms, 80 k-points, 161 empty bands, k·p interpolation between the k-points, spin-polarised): 43 min on 32 vCPUs (Intel Xeon).", "r²SCAN+rVV10 single point with independent-particle optics (24 atoms, 80 k-points, 1 k-point for the optics, 85 empty bands, spin-polarised): 22 min on 16 vCPUs (Intel Xeon).", "Together these used 50 vCPU-hours."]}}